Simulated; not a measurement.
{"series": "Core levels after a step on several surfaces: In(acac)₃ binds at X–H and loses acac as Hacac", "what_changes": "the surface", "about": "These values are gathered from the members' own records, and the series may have further members that aren't given here. A pair of members is compared in the methods that have both. The methods disagree on it if two put it in opposite orders, each by more than any stated margin, and it's otherwise too close to tell if one is within that margin. Signs are counted likewise. A percentage is null where the mean size is within the margin. Agreement between methods doesn't show that they're right.", "quantities": [{"quantity": "In 3d5/2 binding energy from the clean face's vacuum level, in eV", "methods_and_checks": ["Plane-wave PAW DFT in VASP 6.6.1, as the difference of total energies with and without a core hole, corrected on a surface for the hole's periodic images. Each functional takes the same structure, which r²SCAN+rVV10 in our DFT code relaxed, mostly from a learned potential's proposal. Each element's binding energies are tied to one measured line, so the functionals' agreement on their size shows little, and it's their changes between members that test them. The runs have a frozen core, and on our test molecules r²SCAN's 2p shifts of Al, Si, P and S were on average 6 to 7% larger than all-electron PySCF's, by up to 0.6 eV, and some metals' were off by as large a share or more. A small shift whose initial- and final-state parts nearly cancel can be off by a larger one. A member with unlike atoms of an element gives the sort that its note names. Unless the quantity names an element, that atom can be of another element from one member to the next, as the one that binds comes first. Outside metals each face has its own zero, its vacuum level, so a change of binding energy between faces includes that of their potentials, and spectra wouldn't show it as it stands. Members can differ in their site and coverage, and their own records have the known errors."], "members": [{"member": "amorphous InGaZnO₄ with 6.9 OH per nm²", "note": "3d5/2 of In in C10H14InO4, bonded to 4 O, and to 2 O of the surface; its sort is unchecked against measurements", "r²SCAN": 449.5, "HSE06": 449.61, "PBEsol": 449.36}, {"member": "hydroxylated wurtzite ZnO(0001), with 5.6 bridging OH per nm²", "note": "3d5/2 of In in C10H14InO4, bonded to 4 O, and to 2 O of the surface; its own record has a doubt; its sort is unchecked against measurements", "r²SCAN": 447.77, "HSE06": 447.86, "PBEsol": 447.66}], "agreement": {"margin": 0.1, "all methods": {"on_each_member's_sign": {"agree": 2, "disagree": 0}, "on_each_pair's_order": {"agree": 1, "disagree": 0}}, "HSE06 against r²SCAN": {"on_each_member's_sign": {"agree": 2, "disagree": 0}, "on_each_pair's_order": {"agree": 1, "disagree": 0}, "mean_difference": 0.1, "mean_absolute_difference_as_percent_of_the_mean_size": 0.0, "mean_absolute_difference_in_changes_between_members_as_percent_of_their_mean_size": 1.2}, "PBEsol against r²SCAN": {"on_each_member's_sign": {"agree": 2, "disagree": 0}, "on_each_pair's_order": {"agree": 1, "disagree": 0}, "mean_difference": -0.125, "mean_absolute_difference_as_percent_of_the_mean_size": 0.0, "mean_absolute_difference_in_changes_between_members_as_percent_of_their_mean_size": 1.7}}}, {"quantity": "O 1s binding energy from the clean face's vacuum level, in eV", "methods_and_checks": ["Plane-wave PAW DFT in VASP 6.6.1, as the difference of total energies with and without a core hole, corrected on a surface for the hole's periodic images. Each functional takes the same structure, which r²SCAN+rVV10 in our DFT code relaxed, mostly from a learned potential's proposal. Each element's binding energies are tied to one measured line, so the functionals' agreement on their size shows little, and it's their changes between members that test them. The runs have a frozen core, and on our test molecules r²SCAN's 2p shifts of Al, Si, P and S were on average 6 to 7% larger than all-electron PySCF's, by up to 0.6 eV, and some metals' were off by as large a share or more. A small shift whose initial- and final-state parts nearly cancel can be off by a larger one. A member with unlike atoms of an element gives the sort that its note names. Unless the quantity names an element, that atom can be of another element from one member to the next, as the one that binds comes first. Outside metals each face has its own zero, its vacuum level, so a change of binding energy between faces includes that of their potentials, and spectra wouldn't show it as it stands. Members can differ in their site and coverage, and their own records have the known errors."], "members": [{"member": "amorphous InGaZnO₄ with 6.9 OH per nm²", "note": "1s of O in C10H14InO4, bonded to C and In; its sort is unchecked against measurements", "r²SCAN": 536.44, "HSE06": 536.43, "PBEsol": 536.45}, {"member": "hydroxylated wurtzite ZnO(0001), with 5.6 bridging OH per nm²", "note": "1s of O in C10H14InO4, bonded to C and In; its own record has a doubt; its sort is unchecked against measurements", "r²SCAN": 535.24, "HSE06": 535.23, "PBEsol": 535.24}], "agreement": {"margin": 0.1, "all methods": {"on_each_member's_sign": {"agree": 2, "disagree": 0}, "on_each_pair's_order": {"agree": 1, "disagree": 0}}, "HSE06 against r²SCAN": {"on_each_member's_sign": {"agree": 2, "disagree": 0}, "on_each_pair's_order": {"agree": 1, "disagree": 0}, "mean_difference": -0.01, "mean_absolute_difference_as_percent_of_the_mean_size": 0.0, "mean_absolute_difference_in_changes_between_members_as_percent_of_their_mean_size": 0.0}, "PBEsol against r²SCAN": {"on_each_member's_sign": {"agree": 2, "disagree": 0}, "on_each_pair's_order": {"agree": 1, "disagree": 0}, "mean_difference": 0.005, "mean_absolute_difference_as_percent_of_the_mean_size": 0.0, "mean_absolute_difference_in_changes_between_members_as_percent_of_their_mean_size": 0.8}}}, {"quantity": "C 1s binding energy from the clean face's vacuum level, in eV", "methods_and_checks": ["Plane-wave PAW DFT in VASP 6.6.1, as the difference of total energies with and without a core hole, corrected on a surface for the hole's periodic images. Each functional takes the same structure, which r²SCAN+rVV10 in our DFT code relaxed, mostly from a learned potential's proposal. Each element's binding energies are tied to one measured line, so the functionals' agreement on their size shows little, and it's their changes between members that test them. The runs have a frozen core, and on our test molecules r²SCAN's 2p shifts of Al, Si, P and S were on average 6 to 7% larger than all-electron PySCF's, by up to 0.6 eV, and some metals' were off by as large a share or more. A small shift whose initial- and final-state parts nearly cancel can be off by a larger one. A member with unlike atoms of an element gives the sort that its note names. Unless the quantity names an element, that atom can be of another element from one member to the next, as the one that binds comes first. Outside metals each face has its own zero, its vacuum level, so a change of binding energy between faces includes that of their potentials, and spectra wouldn't show it as it stands. Members can differ in their site and coverage, and their own records have the known errors."], "members": [{"member": "amorphous InGaZnO₄ with 6.9 OH per nm²", "note": "1s of C in C10H14InO4, bonded to O and 2 C; its own record has a doubt; its sort is unchecked against measurements. Its energy was slow to settle, probably as electrons drifted into a level that the hole pulls down, so every functional's value may include some or all of that transfer.", "HSE06": 292.27, "PBEsol": 291.88}, {"member": "hydroxylated wurtzite ZnO(0001), with 5.6 bridging OH per nm²", "note": "1s of C in C10H14InO4, bonded to O and 2 C; its own record has a doubt; its sort is unchecked against measurements. Its energy was slow to settle, probably as electrons drifted into a level that the hole pulls down, so every functional's value may include some or all of that transfer. Its values, but for PBEsol's, are from a second start, which stops sooner, with less transfer of electrons, and where a transfer is real the first may be the better.", "HSE06": 290.82, "PBEsol": 290.43}]}, {"quantity": "shift from the substrate's own line, of a surface atom that the species has changed, in eV", "methods_and_checks": ["Plane-wave PAW DFT in VASP 6.6.1, as the difference of total energies with and without a core hole, corrected on a surface for the hole's periodic images. Each functional takes the same structure, which r²SCAN+rVV10 in our DFT code relaxed, mostly from a learned potential's proposal. Each element's binding energies are tied to one measured line, so the functionals' agreement on their size shows little, and it's their changes between members that test them. The runs have a frozen core, and on our test molecules r²SCAN's 2p shifts of Al, Si, P and S were on average 6 to 7% larger than all-electron PySCF's, by up to 0.6 eV, and some metals' were off by as large a share or more. A small shift whose initial- and final-state parts nearly cancel can be off by a larger one. A member with unlike atoms of an element gives the sort that its note names. Unless the quantity names an element, that atom can be of another element from one member to the next, as the one that binds comes first. Outside metals each face has its own zero, its vacuum level, so a change of binding energy between faces includes that of their potentials, and spectra wouldn't show it as it stands. Members can differ in their site and coverage, and their own records have the known errors."], "members": [{"member": "amorphous InGaZnO₄ with 6.9 OH per nm²", "note": "1s of surface O bonded to Ga and In, and to In of the species; its sort is unchecked against measurements", "r²SCAN": 0.19, "HSE06": 0.21, "PBEsol": 0.19}, {"member": "hydroxylated wurtzite ZnO(0001), with 5.6 bridging OH per nm²", "note": "1s of surface O bonded to 3 Zn, and to In of the species; its own record has a doubt; its sort is unchecked against measurements. Its polar slab has a field that, by a PBEsol test of one ending, lowers the top's lines against the substrate's own by roughly 0.2 eV, which can be most of a shift.", "r²SCAN": -0.69, "HSE06": -0.63, "PBEsol": -0.7}], "agreement": {"margin": 0.1, "all methods": {"on_each_member's_sign": {"agree": 2, "disagree": 0}, "on_each_pair's_order": {"agree": 1, "disagree": 0}}, "HSE06 against r²SCAN": {"on_each_member's_sign": {"agree": 2, "disagree": 0}, "on_each_pair's_order": {"agree": 1, "disagree": 0}, "mean_difference": 0.04, "mean_absolute_difference_as_percent_of_the_mean_size": 9.1, "mean_absolute_difference_in_changes_between_members_as_percent_of_their_mean_size": 4.5}, "PBEsol against r²SCAN": {"on_each_member's_sign": {"agree": 2, "disagree": 0}, "on_each_pair's_order": {"agree": 1, "disagree": 0}, "mean_difference": -0.005, "mean_absolute_difference_as_percent_of_the_mean_size": 1.1, "mean_absolute_difference_in_changes_between_members_as_percent_of_their_mean_size": 1.1}}}]}